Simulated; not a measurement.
{"formula": "MnVO(PO4)", "space_group": "P-1", "property": "relaxed structure and formation energy", "method": {"name": "r²SCAN+U (U = 1.7 eV on Mn and 1 eV on V)", "program": "dft", "known_error": "On oxides and halides with a U in our tests, it missed measured formation enthalpies by 0.03 eV per atom and volumes by 1% on average. Its competing phases and elements may have used one too. Put on one zero, their energies agreed within 0.13 meV per atom in nine of ten, but about one magnetic run in fifty ended in another state."}, "notes": ["The hull is built from a list of measured and predicted phases of these elements, in the same method. Most of those were relaxed by a learned potential and then loosely by DFT, which in a few left the potential's cell as it was.", "The energies of the metals with a U, and of O₂, F₂ and Cl₂, each have a shift that is fitted to measured formation enthalpies.", "A label such as O1 counts that element's sites, in the structure's order.", "The formation energy is relative to Mn's fitted energy, V's fitted energy, black P (measured enthalpies usually start from red P or else from white P, which lies higher) and O₂'s fitted energy.", "Our list of phases has no other structure of this formula, so none was compared.", "Its gap is called direct or indirect in the zone of the magnetic cell, which is twice as large as the crystal's primitive cell and folds its bands.", "In our tests on oxides, the gap in r²SCAN with a U missed measured ones by 0.5 eV on average, and was about as often too wide as too narrow.", "r²SCAN+U can choose the wrong magnetic order, or give one to a crystal that really has none."], "caution": "Some of these results are doubtful; see the notes after them.", "structure": {"cell": {"a": 5.065, "b": 6.433, "c": 6.524, "alpha": 109.55, "beta": 107.04, "gamma": 98.56}, "sites": [["Mn", "2i", 0.1196, 0.244, 0.0317], ["V", "2i", 0.3375, 0.8666, 0.7401], ["P", "2i", 0.3371, 0.3147, 0.61], ["O", "2i", 0.0919, 0.288, 0.3881], ["O", "2i", 0.2255, 0.1664, 0.7262], ["O", "2i", 0.2743, 0.9603, 0.045], ["O", "2i", 0.4093, 0.7583, 0.4464], ["O", "2i", 0.4407, 0.5699, 0.7826]], "relaxed_in": "r²SCAN+U (U = 1.7 eV on Mn and 1 eV on V)", "before_relaxation": {"source": "a calculated one from the Open Quantum Materials Database", "space_group": "P-1", "cell": {"a": 5.058, "b": 6.421, "c": 6.49, "alpha": 109.76, "beta": 106.79, "gamma": 98.31}, "sites": [["Mn", "2i", 0.1183, 0.2532, 0.0396], ["V", "2i", 0.3332, 0.8678, 0.7368], ["P", "2i", 0.3383, 0.318, 0.616], ["O", "2i", 0.0974, 0.2902, 0.3891], ["O", "2i", 0.2177, 0.1681, 0.7284], ["O", "2i", 0.2737, 0.96, 0.0482], ["O", "2i", 0.3977, 0.7498, 0.4303], ["O", "2i", 0.4336, 0.5745, 0.7895]]}}, "values": {"formation_energy_eV_per_atom": -2.437, "energy_above_hull_meV_per_atom": 49, "band_gap_eV": 1.55, "gap_is_direct": false, "least_direct_gap_eV": 1.6, "density_g_per_cm3": 3.91, "volume_Å3_per_atom": 11.51, "magnetic_order": "antiferromagnetic", "kind_of_order_is_decided_in_this_method": true, "net_moment_μB_per_formula_unit": 0.0, "dimensions_of_bonding": 3, "is_polar": false, "nearest_neighbours_Å": {"P–O": 1.53, "V–O": 1.94, "Mn–O": 2.04}, "neighbours": {"Mn": "5 O at 2.04 to 2.30 Å", "V": "6 O at 1.94 to 2.14 Å [VO₆ octahedron, uneven bonds, angles 80 to 99°]", "P": "4 O (1 at 1.53, 2 at 1.54 and 1 at 1.55 Å)", "O1, O2 and O5": "1 P at 1.54 to 1.55 Å, 1 V at 2.04 to 2.14 Å and 1 Mn at 2.12 to 2.30 Å", "O3": "2 V at 1.94 and 2.01 Å and 2 Mn at 2.04 and 2.11 Å", "O4": "1 P at 1.53 Å and 1 V at 1.97 Å (P–O–V 132°)"}, "shortest_distances_of_other_pairs_Å": {"V–V": 3.02, "Mn–V": 3.03, "Mn–Mn": 3.03}, "lowest_mixture_of_other_formulas": [{"formula": "Mn3(PO4)2", "space_group": "P2_1/c", "share_of_atoms": 0.542, "formation_energy_eV_per_atom": -2.431, "structure_is_from": "the Materials Project"}, {"formula": "V4O3(PO4)2", "space_group": "P-1", "share_of_atoms": 0.354, "formation_energy_eV_per_atom": -2.559, "structure_is_from": "our own calculations"}, {"formula": "V2O3", "space_group": "C2/c", "share_of_atoms": 0.104, "formation_energy_eV_per_atom": -2.517, "structure_is_from": "the Materials Project"}], "energy_above_that_mixture_meV_per_atom": 49}, "notes_on_the_results": {"notes": ["DFT reaches this structure both by itself and after a learned potential has taken the relaxation's first steps. No distortion of lower symmetry was looked for, except any that an order of spins or orbitals brings, so the crystal may be unstable against one.", "Through its 5 O, Mn shares edges with 1 Mn and 3 V, and corners with 1 V and 3 P. Through its 6 O, V shares edges with 3 Mn and 1 V, and corners with 1 Mn and 4 P. Through its 4 O, P shares corners with 3 Mn and 4 V.", "Occupations of the d shells' natural orbitals, out of 1 for each spin, with U = 1.7 eV on Mn and 1 eV on V: Mn, majority 1.00 × 3, 0.99, 0.96 and minority 0.10, 0.08, 0.04, 0.03, 0.02; V, majority 0.99 × 2, 0.29, 0.19, 0.14 and minority 0.22, 0.17, 0.10, 0.07, 0.06.", "The electrons with a U may settle in several states, and this is the lowest that a search found in this cell."]}, "run_times": {"relaxation_and_ground_state": ["The learned potential PET-OMat, first guess at the structure, which DFT may not use (16 atoms): 11 s on 4 vCPUs (Intel Xeon).", "r²SCAN+U single point, 2 runs (16 atoms, 48 k-points, spin-polarised): 28 to 36 s each on 4 vCPUs (AMD EPYC).", "r²SCAN+U single point, 43 runs (spin-polarised): from 8 s (16 atoms, 60 k-points, light settings) to 51 s (32 atoms, 120 k-points) on 16 vCPUs (AMD EPYC), summing to 9.8 min.", "r²SCAN+U search for the lowest filling of the orbitals, 3 runs (spin-polarised, light settings): from 35 s (32 atoms, 8 k-points) to 1.8 min (16 atoms, 18 k-points) on 4 vCPUs (AMD EPYC), summing to 4.0 min.", "r²SCAN+U relaxation, 3 runs (spin-polarised): from 15 s (16 atoms, 36 k-points, 5 steps) to 30 s (32 atoms, 30 k-points, 6 steps) on 16 vCPUs (AMD EPYC), summing to 67 s.", "r²SCAN+U single point with band energies, 2 runs (32 atoms, 120 k-points, spin-polarised): 57 s (bands at 37 k-points) and 68 s (bands at 78 k-points) on 16 vCPUs (AMD EPYC).", "Together these used 3.8 vCPU-hours."]}}